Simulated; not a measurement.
{"formula": "V12NiSi3", "space_group": "Pmmm", "property": "relaxed structure and formation energy", "method": {"name": "r²SCAN", "program": "dft", "known_error": "On magnetic metals in our tests, it missed measured formation enthalpies by 0.08 eV per atom and volumes by 2% on average. Its competing phases and elements may have used any of our builds. Put on one zero, their energies agreed within 0.13 meV per atom in nine of ten, but about one magnetic run in fifty ended in another state."}, "notes": ["A learned potential took the relaxation's first steps, and DFT finished it. No distortion of lower symmetry was looked for, except any that an order of spins or orbitals brings, so the crystal may be unstable against one.", "The hull is built from a list of measured and predicted phases of these elements, in the same method. Most of those were relaxed by a learned potential and then loosely by DFT, which in a few left the potential's cell as it was.", "In our tests the cohesive energies of 22 transition metals missed by 0.4 eV per atom on average, and a compound carries its elements' errors in proportion.", "The states at the Fermi level are averaged over about 0.1 eV.", "A label such as V1 counts that element's sites, in the structure's order.", "The formation energy is relative to bcc V, ferromagnetic fcc Ni and diamond Si.", "Our list of phases has no other structure of this formula, so none was compared."], "caution": "Some of these results are doubtful; see the notes after them.", "structure": {"cell": {"a": 4.65, "b": 4.676, "c": 9.344}, "sites": [["V", "2m", 0, 0.2527, 0], ["V", "2n", 0, 0.2453, 0.5], ["V", "2s", 0.5, 0, 0.1175], ["V", "2s", 0.5, 0, 0.3695], ["V", "4x", 0.2483, 0.5, 0.2496], ["Ni", "1f", 0.5, 0.5, 0], ["Si", "1h", 0.5, 0.5, 0.5], ["Si", "2q", 0, 0, 0.2507]], "relaxed_in": "r²SCAN", "before_relaxation": {"source": "a calculated one from the Alexandria database", "space_group": "Pmmm", "cell": {"a": 4.682, "b": 4.696, "c": 9.408}, "sites": [["V", "2m", 0, 0.2524, 0], ["V", "2n", 0, 0.2462, 0.5], ["V", "2s", 0.5, 0, 0.1193], ["V", "2s", 0.5, 0, 0.3695], ["V", "4x", 0.249, 0.5, 0.2495], ["Ni", "1f", 0.5, 0.5, 0], ["Si", "1h", 0.5, 0.5, 0.5], ["Si", "2q", 0, 0, 0.251]]}}, "values": {"formation_energy_eV_per_atom": -0.416, "energy_above_hull_meV_per_atom": 8, "cohesive_energy_eV_per_atom": 5.09, "band_gap_eV": 0.0, "states_at_fermi_level_per_eV_per_atom": 1.05, "unenhanced_sommerfeld_coefficient_mJ_per_K2_per_mol_of_atoms": 2.47, "density_g_per_cm3": 6.16, "volume_Å3_per_atom": 12.7, "magnetic_order": "antiferromagnetic", "kind_of_order_is_decided_in_this_method": false, "net_moment_μB_per_formula_unit": 0.0, "dimensions_of_bonding": 3, "is_polar": false, "nearest_neighbours_Å": {"V–V": 2.2, "V–Ni": 2.58, "V–Si": 2.58}, "neighbours": {"V1 and V3": "10 V (2 at 2.20 to 2.36 and 8 at 2.83 to 2.89 Å), 2 Ni at 2.58 to 2.60 Å and 2 Si at 2.62 to 2.64 Å", "V2 and V4": "10 V (2 at 2.29 to 2.44 and 8 at 2.84 to 2.87 Å) and 4 Si at 2.58 to 2.64 Å", "V5": "10 V (2 at 2.31 to 2.34 and 8 at 2.84 to 2.89 Å), 3 Si (2 at 2.61 and 1 at 2.62 Å) and 1 Ni at 2.61 Å", "Ni": "12 V (4 at 2.58, 4 at 2.60 and 4 at 2.61 Å) [icosahedron]", "Si1 and Si2": "12 V at 2.58 to 2.64 Å [icosahedron]"}, "lowest_mixture_of_other_formulas": [{"formula": "V3Si", "space_group": "Pm-3n", "share_of_atoms": 0.75, "formation_energy_eV_per_atom": -0.509, "structure_is_from": "the Materials Project"}, {"formula": "V3Ni", "space_group": "Pm-3n", "share_of_atoms": 0.25, "formation_energy_eV_per_atom": -0.17, "structure_is_from": "the Materials Project"}], "energy_above_that_mixture_meV_per_atom": 8}, "notes_on_the_results": {"notes": ["The relaxed crystal is itself among the listed phases, one from Alexandria.", "The magnetic order is undecided, since the lowest states are too close to rank with confidence. DFT often gives a metal weak moments that the real one lacks, so this one's may not be real."]}, "run_times": {"relaxation_and_ground_state": ["The learned potential PET-OMat, first guess at the structure, which DFT may not use (16 atoms): 7 s on 4 vCPUs (AMD EPYC).", "r²SCAN single point, 2 runs (16 atoms): 24 s (216 k-points, light settings) and 34 s (48 k-points, spin-polarised) on 4 vCPUs (AMD EPYC).", "r²SCAN single point, 20 runs: from 13 s (16 atoms, 294 k-points, spin-polarised, light settings) to 66 s (32 atoms, 256 k-points, spin-polarised) on 16 vCPUs (AMD EPYC), summing to 8.8 min.", "r²SCAN relaxation (16 atoms, 180 k-points, spin-polarised, 5 steps): 30 s on 16 vCPUs (AMD EPYC).", "r²SCAN single point with band energies (32 atoms, 256 k-points, bands at 134 k-points, spin-polarised): 2.2 min on 16 vCPUs (AMD EPYC).", "Together these used 3.1 vCPU-hours."]}}